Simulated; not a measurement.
{"material": "amorphous Ga₉₁Ge₉ oxide", "family": "amorphous oxide semiconductors", "design": {"base": "Ga", "second": "Ge", "second_percent": 9, "third": null, "third_percent": 0, "fourth": null, "fourth_percent": 0}, "nominal_atomic_percent": {"Ga": 35.76, "Ge": 3.54, "O": 60.71}, "method": "One cell of this glass, which learned potentials quenched from the melt and DFT then relaxed. One cell's values scatter about the glass's. Springs kept the hot anions from pairing. So fast a quench leaves more disorder than a real glass has, and the composition may really crystallise or unmix. VASP then calculated the cells in r²SCAN+rVV10 at one k-point, without spin. A cell counts as relaxed if no force is over 0.15 eV/Å. A learned potential proposes how the ions follow a strain or a field, and directions in which it slides are pinned. That can leave one cell's modulus a fifth too high. The moduli are Voigt's averages, an upper bound. Neighbours are counted within 1.32 times the cation's usual distance to its three nearest anions, and their means are over the cations. The mean bond length averages each kind of bond's median. The formation energy is from the elements' crystals and molecules, whose runs had their own cutoff and k-meshes, with no correction. The electrons' responses are plain r²SCAN's. The spectrum is of independent electrons on a finer mesh, with the empty bands raised by HSE06's shift. Tauc's line is fitted where α is 30,000 to 200,000 per cm, and no gap is given where it ends well below the cells' lowest transitions. The index is at 633 nm, from ε∞ in a finite field, with that spectrum's dispersion.", "check_against_measurements": {"summary": "Against measurements on dense films and bulk glasses of oxides and oxynitrides, this method's mean error, and its root-mean-square error in a change, were: density 1% low and 5% (45 cases); Young's modulus 18% low and 21% (29 cases); index 1% high and 3% (34 cases); dielectric constant κ 3% low and 37% (76 cases); Tauc gap 13% low and 23% (31 cases, and 1 with no value). Over amorphous materials of all sorts, they were 1% high and 2% for 50 bond lengths, and 1% high and 13% for 53 coordination numbers. No formation energy or thermal conductivity was compared.", "properties": {"density": {"bar": "met", "least_change_taken_as_resolved": "12%"}, "Young's modulus": {"bar": "missed, with an error in a change of 21% (23% among films), against a bar of 11% and 64% for predicting no change", "least_change_taken_as_resolved": "26%"}, "refractive index": {"bar": "missed, with an error in a change of 4.1% among films, against a bar of 3.5% and 19% for predicting no change", "least_change_taken_as_resolved": "7%"}, "dielectric constant κ": {"bar": "missed, with an error in a change of 37% (45% among films), against a bar of 15% and 90% for predicting no change", "least_change_taken_as_resolved": "57%"}, "mean bond length": {"bar": "missed, with an error in a change of 2.7% among films, against a bar of 2% and 22% for predicting no change", "least_change_taken_as_resolved": "4%"}, "mean coordination number": {"bar": "missed, with an error in a change of 13% (15% among films), against a bar of 10% and 69% for predicting no change", "least_change_taken_as_resolved": "17%"}}}, "atoms_in_the_cell": {"Ga": 36, "Ge": 3, "O": 60}, "density_g_per_cm3": 5.064, "youngs_modulus_gpa": 98.776, "mean_coordination": 4.487, "mean_bond_length_angstrom": 1.879, "formation_energy_ev_per_atom": -1.974, "bulk_modulus_gpa": 93.444, "shear_modulus_gpa": 37.307, "failures": [], "structure_from_the_learned_potential": {"cubic_cell_side_angstrom": 10.685, "positions_angstrom": {"Ga": [[4.883, 4.744, 6.318], [1.886, 9.974, 6.904], [9.119, 3.963, 2.025], [10.242, 7.929, 0.478], [3.985, 5.18, 9.0], [8.366, 7.397, 5.991], [9.378, 0.717, 1.485], [4.561, 0.064, 5.15], [3.453, 6.934, 0.789], [9.38, 0.59, 6.89], [2.578, 8.582, 3.769], [4.347, 9.609, 1.221], [0.803, 7.109, 5.536], [10.043, 5.009, 9.535], [1.419, 4.841, 7.159], [6.318, 2.091, 7.195], [3.011, 2.239, 6.754], [0.68, 2.158, 8.246], [8.428, 3.964, 6.491], [1.555, 7.476, 8.97], [6.48, 0.442, 10.226], [5.636, 7.688, 4.386], [6.803, 6.413, 1.373], [0.488, 3.605, 4.589], [8.342, 8.841, 8.943], [4.234, 9.265, 8.935], [7.245, 9.607, 2.573], [10.155, 9.592, 4.042], [8.382, 1.784, 4.404], [6.978, 4.819, 4.217], [6.503, 9.556, 7.056], [4.701, 3.959, 1.143], [6.025, 1.775, 2.797], [7.25, 5.932, 8.785], [8.422, 2.494, 9.745], [3.957, 2.008, 9.411]], "Ge": [[1.445, 10.197, 1.344], [0.839, 6.073, 2.449], [3.322, 2.741, 3.798]], "O": [[8.438, 9.746, 7.274], [9.215, 3.878, 0.133], [1.628, 6.924, 3.804], [5.439, 5.856, 4.766], [2.364, 1.643, 8.617], [1.13, 9.678, 3.091], [4.409, 8.393, 10.538], [6.67, 9.634, 9.089], [3.599, 8.171, 2.232], [0.692, 5.209, 5.491], [2.067, 5.805, 1.297], [8.094, 1.932, 6.469], [8.173, 5.62, 5.461], [6.625, 7.825, 2.719], [7.036, 0.448, 3.618], [7.664, 6.516, 10.47], [3.04, 0.505, 6.075], [9.874, 8.023, 5.088], [4.37, 9.059, 4.421], [9.427, 3.313, 5.023], [8.132, 7.298, 7.86], [3.929, 3.709, 10.155], [10.085, 6.968, 1.991], [8.566, 4.583, 8.318], [6.066, 10.28, 1.297], [9.627, 1.83, 8.567], [3.04, 0.165, 1.378], [1.64, 2.396, 3.842], [0.734, 4.111, 8.758], [5.069, 5.796, 0.984], [0.462, 0.337, 7.307], [9.59, 0.387, 4.951], [2.346, 9.111, 8.493], [4.387, 1.278, 3.671], [5.579, 5.597, 8.193], [0.026, 4.534, 2.859], [1.287, 8.679, 0.447], [5.936, 0.48, 6.269], [7.648, 5.11, 2.462], [4.573, 2.542, 7.723], [9.081, 2.193, 2.601], [8.106, 1.086, 0.254], [3.287, 4.985, 7.293], [0.369, 0.762, 0.867], [6.503, 3.835, 6.418], [3.814, 3.946, 2.701], [6.855, 2.992, 3.968], [3.84, 3.332, 5.383], [4.618, 0.349, 9.778], [9.186, 9.175, 10.452], [6.93, 8.428, 5.47], [5.793, 2.495, 1.163], [2.952, 6.498, 9.668], [6.772, 2.028, 9.04], [4.828, 8.855, 7.295], [9.093, 9.775, 2.456], [1.289, 2.953, 6.559], [10.646, 6.731, 9.782], [1.779, 8.752, 5.52], [1.023, 6.733, 7.368]]}}, "structure_relaxed_by_dft": {"cubic_cell_side_angstrom": 10.654, "positions_angstrom": {"Ga": [[4.85, 4.739, 6.306], [1.908, 9.967, 6.893], [9.103, 3.929, 2.071], [10.163, 7.903, 0.526], [3.94, 5.168, 8.967], [8.348, 7.379, 5.958], [9.361, 0.692, 1.453], [4.562, 0.071, 5.116], [3.472, 6.901, 0.783], [9.367, 0.589, 6.881], [2.576, 8.562, 3.746], [4.359, 9.589, 1.195], [0.804, 7.111, 5.546], [10.001, 5.003, 9.554], [1.373, 4.873, 7.178], [6.299, 2.104, 7.165], [2.991, 2.257, 6.741], [0.671, 2.15, 8.248], [8.419, 3.956, 6.473], [1.53, 7.534, 9.021], [6.459, 0.465, 10.2], [5.61, 7.653, 4.369], [6.803, 6.376, 1.38], [0.496, 3.571, 4.63], [8.307, 8.806, 8.931], [4.278, 9.222, 8.89], [7.25, 9.548, 2.588], [10.176, 9.572, 4.038], [8.347, 1.751, 4.397], [6.935, 4.76, 4.241], [6.506, 9.526, 7.009], [4.689, 3.936, 1.133], [6.017, 1.703, 2.736], [7.219, 5.902, 8.757], [8.38, 2.53, 9.717], [3.966, 2.012, 9.392]], "Ge": [[1.455, 10.169, 1.271], [0.86, 6.041, 2.474], [3.315, 2.721, 3.774]], "O": [[8.44, 9.698, 7.254], [9.188, 3.873, 0.177], [1.679, 6.872, 3.832], [5.4, 5.835, 4.753], [2.371, 1.66, 8.586], [1.143, 9.642, 3.015], [4.464, 8.348, 10.499], [6.636, 9.619, 9.05], [3.59, 8.158, 2.204], [0.612, 5.217, 5.517], [2.067, 5.784, 1.294], [8.072, 1.917, 6.451], [8.151, 5.609, 5.447], [6.599, 7.781, 2.695], [7.008, 0.4, 3.654], [7.667, 6.491, 10.439], [3.045, 0.528, 6.048], [9.849, 8.003, 5.058], [4.352, 9.03, 4.404], [9.377, 3.308, 4.981], [8.095, 7.265, 7.83], [3.875, 3.712, 10.135], [10.07, 6.963, 2.06], [8.528, 4.536, 8.318], [6.068, 10.284, 1.327], [9.58, 1.829, 8.548], [3.043, 0.182, 1.32], [1.631, 2.368, 3.825], [0.721, 4.1, 8.767], [5.072, 5.768, 0.97], [0.473, 0.337, 7.317], [9.596, 0.392, 4.948], [2.386, 9.121, 8.478], [4.369, 1.252, 3.625], [5.551, 5.551, 8.157], [0.055, 4.499, 2.875], [1.266, 8.639, 0.367], [5.911, 0.488, 6.269], [7.623, 5.073, 2.477], [4.565, 2.592, 7.704], [9.07, 2.146, 2.601], [8.082, 1.101, 0.245], [3.238, 4.992, 7.257], [0.374, 0.762, 0.787], [6.487, 3.832, 6.331], [3.827, 3.948, 2.704], [6.819, 2.938, 3.912], [3.826, 3.324, 5.359], [4.605, 0.339, 9.741], [9.098, 9.159, 10.478], [6.929, 8.429, 5.406], [5.753, 2.442, 1.1], [2.931, 6.502, 9.643], [6.73, 2.05, 9.011], [4.841, 8.781, 7.235], [9.097, 9.731, 2.451], [1.248, 2.963, 6.533], [10.574, 6.727, 9.782], [1.728, 8.791, 5.471], [1.015, 6.783, 7.391]]}}, "run_times": ["melt and quench on the learned potential PET-MAD-S 1.6 (with VASP's single points, to correct its pressure), 6 runs (99 to 102 atoms): 2,317 to 5,276 s each on 16 vCPUs (AMD EPYC, Intel Xeon).", "r²SCAN+rVV10 relaxation in VASP, 6 runs (99 to 102 atoms): 455 to 2,663 s each on 16 vCPUs (AMD EPYC, Intel Xeon).", "r²SCAN response to a field in VASP, 4 runs (99 to 102 atoms): 2,506 to 4,843 s each on 16 vCPUs (AMD EPYC).", "r²SCAN+rVV10 force constants in VASP, 4 runs (99 to 102 atoms): 1,022 to 2,897 s each on 16 vCPUs (AMD EPYC, Intel Xeon).", "r²SCAN+rVV10 elastic constants in VASP, 6 runs (99 to 102 atoms): 1,969 to 3,846 s each on 16 vCPUs (AMD EPYC, Intel Xeon).", "HSE06 levels in VASP, 4 runs (99 to 102 atoms): 234 to 613 s each on 16 vCPUs (AMD EPYC, Intel Xeon).", "r²SCAN optical spectrum in VASP, 4 runs (99 to 102 atoms): 1,353 to 4,030 s each on 16 vCPUs (AMD EPYC, Intel Xeon)."]}